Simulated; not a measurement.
{"material": "Ni₂In₃ with Fe on 4 of 8 Ni sites and Ga on 4 of 12 In sites", "family": "alloyed compounds of solder joints and wire bonds", "design": {"compound": "Ni2In3", "pad_additive": "Fe", "pad_percent": 50, "solder_additive": "Ga", "solder_percent": 30}, "formula": "NiFeIn2Ga", "started_from": "a measured structure of the plain compound (Zeitschrift für Metallkunde 41, 401, 1950; Crystallography Open Database 1538148)", "space_group_of_that_start": "P-3m1", "method": "r²SCAN, at 0 K, with the cell and atoms relaxed and without spin–orbit coupling", "check_against_measurements": {"summary": "For plain compounds the change of volume passed its check against diffraction, where differences between two missed by 1.6 percentage points (root mean square, 106 crystals), or 2.1 for those of Fe and Co (19). So did an additive's effect on it in alloys without Fe or Co, missing by 0.8 in 10 series. The heat was compared with calorimetry on 52 crystals, and on 11 additions, whose effects it missed by 3.7 kJ for each mole of atoms, against a bar of 2.5, and the energy above rivals is unchecked.", "properties": {"change of volume": {"bar": "missed, with an error in an additive's effect of 1.01 percentage points in alloys with Fe or Co, the only ones that missed, against a bar of 1 and 1.7 for predicting no change", "least_change_taken_as_resolved": "2.2 percentage points"}, "heat of reaction": {"bar": "missed, with an error in a change of 11 kJ for each mole of atoms, against a bar of 8 and 27 for predicting no change", "least_change_taken_as_resolved": "11.1 kJ/mol of atoms"}}}, "warnings": "The compound is in the lowest of the ordered structures that were tried, which isn't always the one that is known, and it may form only when hot or under pressure. Most measured compounds of Cu, Ni, Fe and Co give out more heat than is calculated, so a positive heat needn't mean that one doesn't form. The rivals are the elements and a list of binary compounds, calculated in the same way, with no solid solutions or ternary compounds. Phonons aren't tested.", "volume_change_on_forming_from_the_solid_elements_percent": -10.14, "heat_of_formation_kJ_per_mole_of_atoms": -8.52, "energy_above_its_rivals_kJ_per_mole_of_atoms": 10.42, "rivals_lowest_mixture_by_shares_of_the_atoms": {"In": 0.141, "Fe3Ga": 0.267, "Ni2Ga3": 0.222, "Ni3In7": 0.37}, "largest_move_of_an_atom_on_relaxing_angstrom": 0.2, "largest_strain_of_the_cells_shape_percent": 4.2, "passes_the_test_of_stability": false, "test_of_stability": "On relaxing, no atom moves by over 0.6 Å and the cell's shape strains by at most 12%. The crystal also lies at most 5 kJ for each mole of atoms above its rivals, or, if the compound without additives already lies above its own rivals, at most 5 kJ more than that.", "volume_cubic_angstrom_per_atom": 16.896, "density_g_per_cm3": 8.136, "structure_before_relaxing": {"cell_angstrom": [[6.675, 0.0, 0.0], [2.5996, 6.148, 0.0], [2.717, 1.801, 7.8688]], "symbols": ["Fe", "Ni", "Ga", "In", "In", "Ni", "Fe", "Ga", "In", "In", "Fe", "Ni", "Ga", "In", "In", "Ni", "Fe", "Ga", "In", "In"], "fractional_positions": [[0.84917, 0.51583, 0.40875], [0.65083, 0.98417, 0.34125], [0.75, 0.75, 0.125], [0.59617, 0.26283, 0.53525], [0.90383, 0.23717, 0.21475], [0.84917, 0.51583, 0.90875], [0.65083, 0.98417, 0.84125], [0.75, 0.75, 0.625], [0.59617, 0.26283, 0.03525], [0.90383, 0.23717, 0.71475], [0.34917, 0.01583, 0.15875], [0.15083, 0.48417, 0.09125], [0.25, 0.25, 0.875], [0.09617, 0.76283, 0.28525], [0.40383, 0.73717, 0.96475], [0.34917, 0.01583, 0.65875], [0.15083, 0.48417, 0.59125], [0.25, 0.25, 0.375], [0.09617, 0.76283, 0.78525], [0.40383, 0.73717, 0.46475]]}, "structure_after_relaxing": {"cell_angstrom": [[6.8523, 0.1611, -0.132], [2.816, 6.3417, -0.1386], [2.677, 1.7928, 7.7834]], "symbols": ["Fe", "Ni", "Ga", "In", "In", "Ni", "Fe", "Ga", "In", "In", "Fe", "Ni", "Ga", "In", "In", "Ni", "Fe", "Ga", "In", "In"], "fractional_positions": [[0.87093, 0.51878, 0.41603], [0.6483, 0.97395, 0.34285], [0.76463, 0.73941, 0.12686], [0.59505, 0.26096, 0.53033], [0.91598, 0.2419, 0.21106], [0.84919, 0.51773, 0.9052], [0.62498, 0.987, 0.86034], [0.73581, 0.75874, 0.6299], [0.59423, 0.26848, 0.04383], [0.90387, 0.22634, 0.7217], [0.37502, 0.013, 0.13966], [0.15081, 0.48227, 0.0948], [0.23537, 0.26059, 0.87314], [0.09613, 0.77366, 0.2783], [0.40577, 0.73152, 0.95617], [0.3517, 0.02605, 0.65715], [0.12907, 0.48122, 0.58397], [0.26419, 0.24126, 0.3701], [0.08402, 0.7581, 0.78894], [0.40495, 0.73904, 0.46967]]}, "additives_sites": "One ordered arrangement, the lowest that the learned potential PET-MAD found on relaxing candidates. It also gave the starting volume.", "moments_from_a_parallel_start_bohr_magnetons": [2.57, -0.08, -0.05, -0.03, -0.02, -0.09, 2.54, -0.05, -0.03, -0.03, 2.54, -0.09, -0.05, -0.03, -0.03, -0.08, 2.57, -0.05, -0.02, -0.03], "run_times": ["search of arrangements with the learned potential PET-MAD, 2 runs (20 atoms): 69 to 83 s each on 16 vCPUs (AMD EPYC, Intel Xeon).", "r²SCAN relaxation of the cell, 2 runs (20 atoms): 633 to 2,402 s each on 16 vCPUs (AMD EPYC, Intel Xeon).", "r²SCAN relaxation of the cell, 2 runs (20 atoms): 351 to 369 s each on 60 vCPUs (AMD EPYC)."]}